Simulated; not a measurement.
{"formula": "PbIn2NpCl8", "space_group": "P2/m", "property": "relaxed structure and formation energy", "method": {"name": "r²SCAN+rVV10", "program": "dft", "known_error": "On compounds of Pa to Cm in our tests, with or without rVV10, it missed over 50 measured formation enthalpies by 0.07 to 0.08 eV per atom and 147 volumes by 2.2% on average."}, "notes": ["A learned potential took the relaxation's first steps, and DFT finished it. No distortion of lower symmetry was looked for, except any that an order of spins or orbitals brings, so the crystal may be unstable against one.", "The values with spin–orbit coupling rest on a further run, with no atom moved and the spins started along c. All the others leave it out. With Pa to Cm we haven't tested the coupling's effect on the formation energy against measurement, and it can differ much between functionals and between programs.", "The hull is built from a list of measured and predicted phases of these elements, in the same method. Most of those were relaxed by a learned potential and then loosely by DFT, which in a few left the potential's cell as it was.", "In our tests the cohesive energies of Th to Cm missed by up to 1 eV per atom.", "Without spin–orbit coupling, which lowers free atoms of Tl, Pb, Bi and Po, the cohesive energy is too high.", "A label such as Cl1 counts that element's sites, in the structure's order.", "The formation energy is relative to fcc Pb, fcc In, α-Np and Cl₂ molecules.", "Our list of phases has no other structure of this formula, so none was compared.", "A partly filled 5f shell has several states in r²SCAN, and a calculation can end in one that is up to 0.1 eV per atom above the lowest, with another gap and another ranking of the magnetic orders.", "The moments on neptunium are the spins alone, without the orbital moment, which opposes the spin and is usually as large or larger. The real moments on neptunium, and their order, may be quite different, or they may vanish.", "Neptunium has no stable isotope, so this crystal is radioactive.", "r²SCAN+rVV10 can choose the wrong magnetic order, or give one to a crystal that really has none."], "caution": "Some of these results are doubtful; see the notes after them.", "structure": {"cell": {"a": 7.516, "b": 8.726, "c": 5.836, "beta": 102.18}, "sites": [["Pb", "1a", 0, 0, 0], ["In", "2l", 0.5, 0.2441, 0.5], ["Np", "1b", 0, 0.5, 0], ["Cl", "2m", 0.2305, 0, 0.455], ["Cl", "2n", 0.1948, 0.5, 0.4167], ["Cl", "4o", 0.2196, 0.2736, 0.9293]], "relaxed_in": "r²SCAN+rVV10", "before_relaxation": {"source": "a calculated one from the Alexandria database", "space_group": "P2/m", "cell": {"a": 6.919, "b": 8.667, "c": 7.176, "beta": 92.38}, "sites": [["Pb", "1a", 0, 0, 0], ["In", "2l", 0.5, 0.2449, 0.5], ["Np", "1b", 0, 0.5, 0], ["Cl", "2m", 0.2637, 0, 0.3202], ["Cl", "2n", 0.2093, 0.5, 0.3041], ["Cl", "4o", 0.214, 0.2737, 0.8648]]}}, "values": {"formation_energy_eV_per_atom": -1.566, "energy_above_hull_meV_per_atom": 145, "cohesive_energy_eV_per_atom": 3.55, "band_gap_eV": 0.83, "gap_is_direct": false, "least_direct_gap_eV": 0.85, "density_g_per_cm3": 4.25, "volume_Å3_per_atom": 31.18, "magnetic_order": "ferromagnetic", "kind_of_order_is_decided_in_this_method": false, "net_moment_μB_per_formula_unit": 3.0, "formation_energy_with_spin_orbit_eV_per_atom": -1.533, "band_gap_with_spin_orbit_eV": 0.8, "dimensions_of_bonding": 2, "is_polar": false, "nearest_neighbours_Å": {"Np–Cl": 2.56, "Pb–Cl": 2.85, "In–Cl": 2.91}, "neighbours": {"Pb": "6 Cl (2 at 2.85 and 4 at 2.98 Å) [PbCl₆ octahedron, angles 74 to 106°]", "In": "4 Cl (2 at 2.91 and 2 at 3.16 Å) [InCl₄ square; 4 more Cl at 3.56 to 3.61 Å]", "Np": "6 Cl (2 at 2.56 and 4 at 2.66 Å) [NpCl₆ octahedron, angles 84 to 96°]", "Cl1": "1 Pb at 2.85 Å and 2 In at 2.91 Å", "Cl2": "1 Np at 2.56 Å and 2 In at 3.16 Å", "Cl3": "1 Np at 2.66 Å and 1 Pb at 2.98 Å"}, "lowest_mixture_of_other_formulas": [{"formula": "In7Cl9", "space_group": "Pa-3", "share_of_atoms": 0.333, "formation_energy_eV_per_atom": -1.137, "structure_is_from": "the Materials Project"}, {"formula": "NpCl3", "space_group": "P6_3/m", "share_of_atoms": 0.333, "formation_energy_eV_per_atom": -2.533, "structure_is_from": "the Materials Project"}, {"formula": "PbCl2", "space_group": "Pnma", "share_of_atoms": 0.25, "formation_energy_eV_per_atom": -1.464, "structure_is_from": "the Materials Project"}, {"formula": "InCl3", "space_group": "C2/m", "share_of_atoms": 0.083, "formation_energy_eV_per_atom": -1.461, "structure_is_by_analogy": true}], "energy_above_that_mixture_meV_per_atom": 145}, "notes_on_the_results": {"notes": ["Another state ties with parallel spins, which are shown by convention.", "The crystal's relaxation moved far from the starting structure.", "Through its 6 Cl, Pb shares edges with 2 Np, and corners with 4 In. Through its 4 Cl, In shares edges with 2 In, and corners with 2 Pb and 2 Np. Through its 6 Cl, Np shares edges with 2 Pb, and corners with 4 In.", "The strongest bonds, judged by their lengths, form layers, and the shortest contact between those is Cl–Cl at 3.27 Å.", "The magnetic order is undecided, since the lowest states are too close to rank with confidence.", "The magnetic order is in doubt, since the runs that ranked the orders may have filled the orbitals differently.", "The band gap is indirect, from the zone-boundary point k = (0.5, 0.5, −0.5) to the zone-boundary point k = (0.5, 0, −0.5). Both edges of the gap belong to the majority spin. The least direct gap within one spin lies at the zone-boundary point k = (0.5, 0.5, −0.5). r²SCAN puts the filled 5f levels of neptunium too high and the empty ones too low, so the real gap may be much wider than r²SCAN's, as it was by 1.5 to 2 eV in our tests of three dioxides. Here k is in the reciprocal axes of the conventional cell.", "Spin–orbit coupling changes the gap by at most a third, and on average narrows the direct gaps by under a third of the least one, so the bands are taken not to be inverted by it."]}, "run_times": {"relaxation_and_ground_state": ["The learned potential PET-OMat, first guess at the structure, which DFT may not use (12 atoms): 7 s on 4 vCPUs (AMD EPYC).", "r²SCAN+rVV10 single point, 3 runs (12 atoms): from 75 s (36 k-points, spin-polarised, light settings) to 3.5 min (24 k-points, spin-polarised) on 4 vCPUs (Intel Xeon), summing to 6.3 min.", "r²SCAN+rVV10 single point, 19 runs (spin-polarised): from 18 s (24 atoms, 20 k-points, light settings) to 7.2 min (24 atoms, 60 k-points) on 16 vCPUs, summing to 20 min.", "r²SCAN+rVV10 relaxation, unconverged (12 atoms, 48 k-points, spin-polarised, 30 steps): 15 min on 16 vCPUs (Intel Xeon).", "r²SCAN+rVV10 relaxation, 4 runs (spin-polarised): from 49 s (12 atoms, 48 k-points, 2 steps) to 6.0 min (24 atoms, 24 k-points, 10 steps) on 16 vCPUs (Intel Xeon), summing to 12 min.", "r²SCAN+rVV10 relaxation, 2 runs (24 atoms, spin-polarised): 2.6 min (60 k-points, 2 steps) and 11 min (24 k-points, 9 steps) on 32 vCPUs (Intel Xeon).", "r²SCAN+rVV10 single point with band energies, 4 runs (12 atoms, spin-polarised): from 49 s (120 k-points, bands at 133 k-points) to 2.1 min (120 k-points, bands at 47 k-points) on 16 vCPUs, summing to 5.3 min.", "r²SCAN+rVV10+SOC single point with band energies, 2 runs (12 atoms, 36 k-points): 1.7 min (bands at 17 k-points) and 7.0 min (with a search for the band edges over many further k-points) on 16 vCPUs (AMD EPYC).", "Together these used 24 vCPU-hours."]}}